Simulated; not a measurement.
{"formula": "AuTiF6", "space_group": "C2/m", "property": "orbital make-up of the electronic states", "method": {"name": "r²SCAN+U+rVV10 (U = 1.4 eV on Ti), with Löwdin's projections of the states", "program": "our DFT code", "known_error": "In our tests on eleven compounds of Cr to Ni, VASP's U, which acts on other orbitals than our DFT code's, gave the d states 1 to 9 points more of the valence edge, in one made the lowest empty state another band's, and moved the d states' centre up by up to 0.4 eV and the anion's p down by up to 0.6 in the five where those were compared, while another choice of orbitals often changes a share by 10 to 60% of itself."}, "notes": ["Our DFT code projects the states on free atoms' orbitals, made orthogonal by Löwdin's method, and our own script averages over energy, so counts and shares are approximate.", "A shell's centre is the mean energy of the middle 80% of its filled states, over all its element's atoms, and its marks are the means around their 10% and 90% points. Its count includes its share of the bonds, so a formally empty shell has one too.", "What a shell has below the lowest energy that is counted, as in the 2s bands of N, O and F, is left out, so its count can be short.", "Energies are from the valence-band top, and states are counted down to −12 eV. A shell may have gaps between its marks, so its centre is a mean and needn't be a level. Weight in a distant band can pull a mark far out, and the centre too.", "The U lowers the filled states of the shell that it acts on and raises the empty ones, so these figures depend on its size.", "The shares of the highest filled and the lowest empty state are means over any states that are degenerate with them. Those within 0.3 eV can differ, since a flatter band nearby can outweigh that state.", "The rest of the states lies in shells that aren't named, such as most elements' outer s, or in no orbital, as between the atoms. Most metals' empty p shells aren't projected on, so their neighbours' counts and shares take in part of that weight.", "These states are calculated without spin–orbit coupling, which would split Au 5d.", "The remaining notes are on the crystal's structure and ground state.", "With spin–orbit coupling a gap in r²SCAN+U+rVV10 is usually too narrow, so it needn't be nearer the real one than the gap without.", "r²SCAN+U+rVV10 can choose the wrong magnetic order, or give one to a crystal that really has none."], "caution": "The crystal's structure or ground state is in some doubt; see the notes after the results.", "values": {"filled_shells": {"Au 5d": {"electrons_per_atom": 9.1, "centre_eV": -2.06, "lower_mark_eV": -5.5, "upper_mark_eV": -0.6}, "Ti 3d": {"electrons_per_atom": 1.7, "centre_eV": -4.52, "lower_mark_eV": -6.2, "upper_mark_eV": -2.2}, "F 2p": {"electrons_per_atom": 5.5, "centre_eV": -3.69, "lower_mark_eV": -5.7, "upper_mark_eV": -1.9}}, "shares_within_0.3_eV_of_the_valence_band_top_percent": {"Au 5d": 55, "F 2p": 38, "Ti 3d": 4, "the rest": 4}, "shares_within_0.3_eV_of_the_conduction_band_bottom_percent": {"Au 5d": 64, "F 2p": 25, "Ti 3d": 6, "the rest": 5}, "shares_of_the_highest_filled_state_percent": {"Au 5d": 53, "F 2p": 39, "Ti 3d": 4, "the rest": 4}, "shares_of_the_lowest_empty_state_percent": {"Au 5d": 64, "F 2p": 24, "Ti 3d": 7, "the rest": 6}}, "structure": {"cell": {"a": 8.039, "b": 5.709, "c": 5.096, "beta": 112.02}, "sites": [["Au", "2a", 0, 0, 0], ["Ti", "2d", 0, 0.5, 0.5], ["F", "4i", 0.279, 0, 0.5198], ["F", "8j", 0.0809, 0.2662, 0.7878]], "relaxed_in": "r²SCAN+U+rVV10 (U = 1.4 eV on Ti)", "starting_structure": "a calculated one from the Alexandria database"}, "ground_state": {"method": "r²SCAN+U+rVV10", "program": "our DFT code", "energy_above_hull_meV_per_atom": 54, "magnetic_order": "antiferromagnetic"}, "notes_on_the_results": {"notes": ["The remaining notes are on the crystal's structure and ground state.", "The crystal has moments on Au, which has no U, and in our tests on such compounds the gap in r²SCAN+U+rVV10 was typically a third of HSE06's."]}, "run_times": {"this_property": ["Our DFT code, r²SCAN+U+rVV10 single point with density of states (16 atoms, 6×6×6 k-mesh, 12×12×12 k-mesh for the density of states, spin-polarised): 1.9 min on 16 vCPUs (AMD EPYC)."]}}